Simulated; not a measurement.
{"formula": "YNiAl", "space_group": "Pbcm", "property": "relaxed structure and formation energy", "method": {"name": "r²SCAN", "program": "dft", "known_error": "On alloys and other crystals with few anions or none in our tests, it missed measured formation enthalpies by 0.05 eV per atom and volumes by 1.5% on average. Its competing phases and elements may have used any of our builds. Put on one zero, their energies agreed within 0.13 meV per atom in nine of ten, but about one magnetic run in fifty ended in another state."}, "notes": ["A learned potential took the relaxation's first steps, and DFT finished it. No distortion of lower symmetry was looked for, except any that an order of spins or orbitals brings, so the crystal may be unstable against one.", "The hull is built from a list of measured and predicted phases of these elements, in the same method. Most of those were relaxed by a learned potential and then loosely by DFT, which in a few left the potential's cell as it was.", "In our tests the cohesive energies of 22 transition metals missed by 0.4 eV per atom on average, and a compound carries its elements' errors in proportion.", "The states at the Fermi level are averaged over about 0.1 eV.", "The formation energy is relative to hcp Y (ferromagnetic in r²SCAN, unlike the real metal; the moments lower that metal by about 40 meV per Y atom), ferromagnetic fcc Ni and fcc Al."], "caution": "Some of these results are doubtful; see the notes after them.", "structure": {"cell": {"a": 5.43, "b": 7.594, "c": 5.302}, "sites": [["Y", "4d", 0.1477, 0.0987, 0.25], ["Ni", "4d", 0.3617, 0.4672, 0.25], ["Al", "4c", 0.6226, 0.25, 0]], "relaxed_in": "r²SCAN", "before_relaxation": {"source": "a calculated one from the Alexandria database", "space_group": "Pbcm", "cell": {"a": 5.44, "b": 7.595, "c": 5.362}, "sites": [["Y", "4d", 0.1465, 0.1, 0.25], ["Ni", "4d", 0.36, 0.4659, 0.25], ["Al", "4c", 0.626, 0.25, 0]]}}, "values": {"formation_energy_eV_per_atom": -0.581, "energy_above_hull_meV_per_atom": 17, "cohesive_energy_eV_per_atom": 4.7, "band_gap_eV": 0.0, "states_at_fermi_level_per_eV_per_atom": 0.68, "unenhanced_sommerfeld_coefficient_mJ_per_K2_per_mol_of_atoms": 1.59, "density_g_per_cm3": 5.3, "volume_Å3_per_atom": 18.22, "magnetic_order": "none", "dimensions_of_bonding": 3, "is_polar": false, "nearest_neighbours_Å": {"Ni–Al": 2.52, "Y–Ni": 2.84}, "neighbours": {"Y": "5 Ni (1 at 2.84, 3 at 2.94 and 1 at 3.03 Å), 6 Al (2 at 3.12, 2 at 3.21 and 2 at 3.35 Å) and 4 Y (2 at 3.44 and 2 at 3.51 Å)", "Ni": "4 Al (2 at 2.52 and 2 at 2.55 Å) and 5 Y (1 at 2.84, 3 at 2.94 and 1 at 3.03 Å)", "Al": "4 Ni (2 at 2.52 and 2 at 2.55 Å), 2 Al at 2.65 Å and 6 Y (2 at 3.12, 2 at 3.21 and 2 at 3.35 Å) [distorted icosahedron]"}, "shortest_distances_of_other_pairs_Å": {"Ni–Ni": 3.09}, "lowest_mixture_of_other_formulas": [{"formula": "Y2Ni2Al", "space_group": "Immm", "share_of_atoms": 0.556, "formation_energy_eV_per_atom": -0.519, "structure_is_from": "the Materials Project"}, {"formula": "YNiAl2", "space_group": "Cmcm", "share_of_atoms": 0.444, "formation_energy_eV_per_atom": -0.681, "structure_is_from": "the Materials Project"}], "energy_above_that_mixture_meV_per_atom": 10}, "notes_on_the_results": {"notes": ["The crystal lies 17 meV per atom above another structure of this formula, one built by analogy with a form of YNiGa, in space group Pnma. That structure has a formation energy of −0.598 eV per atom and 18.0 Å³ per atom, and is listed with 12 atoms in its primitive cell. On its own mesh of k-points, that structure's gap is zero in r²SCAN.", "Another structure of this formula, one from the Materials Project in space group P-62m, lies 8 meV per atom below the crystal.", "No lower state came from starting with parallel or opposed spins."]}, "run_times": {"relaxation_and_ground_state": ["The learned potential PET-OMat, first guess at the structure, which DFT may not use (12 atoms): 7 s on 4 vCPUs (AMD EPYC).", "r²SCAN single point, 8 runs (12 atoms): from 11 s (150 k-points, light settings) to 58 s (150 k-points, spin-polarised, light settings) on 4 vCPUs (Intel Xeon), summing to 4.1 min.", "r²SCAN single point, 4 runs: from 5 s (12 atoms, 420 k-points) to 28 s (24 atoms, 80 k-points, spin-polarised, light settings) on 16 vCPUs, summing to 48 s.", "r²SCAN relaxation (12 atoms, 200 k-points, 4 steps): 5 s on 16 vCPUs (AMD EPYC).", "r²SCAN single point with band energies (12 atoms, 216 k-points, bands at 205 k-points): 21 s on 16 vCPUs (Intel Xeon).", "Together these used 37 vCPU-minutes."]}}